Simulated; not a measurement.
{"kind": "a ferroelectric domain wall's energy and its barrier to moving", "material": "ZnO", "phase": "wurtzite (P6₃mc), whose non-polar parent has flat hexagonal layers. That phase is assumed, and needn't be the stable one, nor switch in practice", "condition": "a bulk crystal strained across its polar axis, by −1% in both directions, with c relaxed, as in a film", "wall": "180° wall on (21-30), an IDB* with a kink every 2½ cells, whose step moves those kinks", "method": "Plane-wave PAW DFT at 0 K, with no applied field and no zero-point energy, in our DFT code, whose builds are named with the runs below. The main method is r²SCAN+rVV10, on whose forces the structures were relaxed. The periodic cell has 108 sites and two walls, and is 28 Å long. Its first two vectors are the single domain's, and its third was free, under that domain's own stress, so that the energies are enthalpies. The two domains were joined at a plane and relaxed, from 3 starts. The learned potential PET-MAD then relaxed 15 shaken or shifted copies of one wall, and found no other low form that passed our tests. The step is a climbing elastic band of 7 images, on which one wall moves by 1.05 Å to its next like place, everywhere at once. PET-MAD relaxed 4 starting paths, and DFT 2 of them, with steps that the potential proposed. All that was done again in r²SCAN and PBEsol, each from its own relaxed crystal. The values in LDA and HSE06 are single points on the main method's structures, stretched to each one's own lattice, which tend to agree better than separate relaxations would. Our DFT code's energies are on a 4×2×1 k-mesh through Γ, where the relaxations had it shifted, at a cutoff of 540 eV (510 in HSE06). Its search for lower electronic states was on for each of those points, which were closed shells, without spin. A real wall moves far more easily, by small nuclei and with the help of heat.", "numerical_checks": "In a few early wurtzites and PbTiO₃, VASP's wall energies and barriers on the same structures lay within 3% of these. In 19 walls a search three times as wide changed no energy by over 0.1%, and lowered no barrier by over 3.4 mJ/m² (7%). In short cells of 17 wurtzites and PbTiO₃ the RPA's wall energies lay 3 to 14% over r²SCAN's, and its barriers within 9%. In AgI, CuI and CuBr its energies were 25 to 290% higher, and its barriers up to 41%. In nine fluorites its energies lay within 3%, but for the Pbca wall's, which were about 10 mJ/m² (35 to 71%) lower, and its barriers were up to 54% higher. In longer cells GaN's values moved by under 1%, and the energy and barrier of PbTiO₃'s 90° wall by 1.5 and 11%.", "series": ["The 180° wall on (21-30), an IDB* with a kink every 2½ cells, whose step moves those kinks, in bulk ZnO that is strained across its polar axis, changing the biaxial strain"], "lab_check": "No measured barrier or binding energy was found, nor any directly measured wall energy, so those are unchecked. The main method met five of six marks on walls' structure and gap, which were set beforehand. At GaN's (10-10) wall one domain's Ga layers lie 7.5 pm along c from the other's N layers, against a measured 8 ± 1 (7% less), and the wall expands by 4.7 pm, against 0 ± 4, which is the miss (1.7% of the planes' spacing; Labat et al., doi:10.1021/acsnano.5b03857). That plane is lower than (11-20), as is seen. The gap there is unchanged within 0.4%, where luminescence suggests a fall of 0.55% (arXiv:1607.04036). That met its mark only barely, so small changes of a gap shouldn't be trusted. In GaN with 31% Sc, the steps between facing columns are 2% larger for the metals, and 15% smaller for N, than those imaged in a film that its authors modelled at that share (arXiv:2312.08645).", "wall_energy_mJ_per_m2": {"r²SCAN+rVV10": 224.0, "r²SCAN": 201.9, "PBEsol": 194.8, "LDA": 226.5, "HSE06": 174.9}, "barrier_to_one_step_mJ_per_m2": {"r²SCAN+rVV10": 102.2, "r²SCAN": 100.2, "PBEsol": 99.2, "LDA": 110.4, "HSE06": 99.4}, "agreement": "The methods agree on the sign of the wall's energy, and span 23% of the largest value. The methods agree on the sign of the barrier, and span 10% of the largest value.", "frame": "The wall lies in the xy plane, with the domain A above it and B below, and a step moves it upwards, so that B grows. From the non-polar parent, A's cations are shifted against its anions towards +x, and B's towards −x, and at a 90° wall both towards +z as well. A row is a line of atoms along x.", "in_r²SCAN+rVV10": {"single_domain": {"lattice_Å": {"a": 3.194, "c": 5.25}, "tensile_stress_GPa": {"a": -2.2, "c": 0.0}, "change_of_polarisation_as_the_wall_passes_by_Berry_phases_µC_per_cm2": 179.4}, "expansion_across_the_wall_pm": 8, "offset_of_A's_cation_lattice_from_B's_along_x_and_y_pm": [73, -1], "rows_across_the_wall": {"columns": "element, height above the wall (Å), shift along x (Å) from the middle of its three anions in the basal plane and the two along c", "rows": ["Zn -6.6 -0.660", "Zn -5.9 -0.661", "Zn -5.6 -0.661", "Zn -4.9 -0.659", "Zn -4.5 -0.664", "Zn -3.8 -0.662", "Zn -3.5 -0.664", "Zn -2.8 -0.656", "Zn -2.4 -0.658", "Zn -1.7 -0.650", "Zn -1.4 -0.501", "Zn -0.7 -0.494", "Zn -0.3 -0.494", "Zn 0.3 0.494", "Zn 0.7 0.494", "Zn 1.4 0.501", "Zn 1.7 0.650", "Zn 2.4 0.659", "Zn 2.8 0.656", "Zn 3.5 0.664", "Zn 3.8 0.662", "Zn 4.5 0.664", "Zn 4.9 0.659", "Zn 5.6 0.661", "Zn 5.9 0.661", "Zn 6.6 0.660", "Zn 7.0 0.661"]}, "bonds_and_charges": {"about": "An ion's neighbours are the counter-ions within 1.27 times the mean of its three shortest bonds.", "in_a_domain": {"Zn": {"ions_by_number_of_neighbours": {"4": 2}, "shortest_mean_longest_bond_Å": [1.958, 1.96, 1.965], "least_and_most_Bader_charge": [1.29, 1.29]}, "O": {"least_and_most_Bader_charge": [-1.29, -1.29]}}, "within_2.9_Å_of_the_wall": {"Zn": {"ions_by_number_of_neighbours": {"4": 12}, "shortest_mean_longest_bond_Å": [1.923, 1.958, 2.02], "least_and_most_Bader_charge": [1.29, 1.29]}, "O": {"least_and_most_Bader_charge": [-1.3, -1.29]}}, "the_same_at_the_top_of_the_step": {"Zn": {"ions_by_number_of_neighbours": {"3": 1, "4": 10}, "shortest_mean_longest_bond_Å": [1.906, 1.955, 2.11], "least_and_most_Bader_charge": [1.28, 1.3]}, "O": {"least_and_most_Bader_charge": [-1.3, -1.29]}}}, "step": {"wall's_area_in_the_cell_Å2": 44.4, "images'_energies_meV": [0, 100, 240, 283, 256, 283, 242, 102, 0], "share_of_the_step's_dipole_by_formal_charges": [0.0, 0.12, 0.24, 0.35, 0.5, 0.65, 0.75, 0.88, 1.0], "furthest_move": "Zn, by 0.64 Å", "order": "The cell's 2 moving rows go one after another.", "field_that_would_tilt_every_image_below_the_start_to_first_order_MV_per_cm": 19.0}}, "in_r²SCAN": {"lattice_Å": {"a": 3.203, "c": 5.265}, "tensile_stress_GPa": {"a": -2.2, "c": 0.0}, "change_of_polarisation_as_the_wall_passes_by_Berry_phases_µC_per_cm2": 178.0}, "in_PBEsol": {"lattice_Å": {"a": 3.197, "c": 5.265}, "tensile_stress_GPa": {"a": -2.2, "c": 0.0}, "change_of_polarisation_as_the_wall_passes_by_Berry_phases_µC_per_cm2": 179.2}, "band_edges": {"about": "On the k-mesh, with the potentials lined up in the middles of the domains.", "r²SCAN+rVV10": {"gap_of_a_single_domain_eV": 1.2, "gap_of_the_cell_with_walls_eV": 1.196, "shifts_of_its_valence_and_conduction_edges_eV": [0.03, 0.03]}, "HSE06": {"gap_of_a_single_domain_eV": 2.52, "gap_of_the_cell_with_walls_eV": 2.528, "shifts_of_its_valence_and_conduction_edges_eV": [0.03, 0.03]}}, "structure_in_r²SCAN+rVV10": {"about": "The atoms within 5.5 Å of the plane where the domains were joined, in Å.", "cell": [[5.25, 0.0, 0.0], [0.0, 8.45, 0.0], [0.0, 3.002, 28.391]], "atoms": ["Zn -0.364 0.002 -4.912", "O 2.921 0.001 -4.914", "Zn 2.258 1.812 -4.577", "O 0.295 1.815 -4.572", "Zn -0.366 5.437 -3.875", "O 2.921 5.432 -3.875", "Zn 2.258 7.239 -3.525", "O 0.295 7.244 -3.519", "Zn -0.361 2.418 -2.825", "O 2.925 2.419 -2.836", "Zn 2.263 4.225 -2.476", "O 0.300 4.227 -2.482", "Zn -0.357 7.853 -1.767", "O 2.928 7.844 -1.781", "Zn 2.298 1.200 -1.468", "O 0.280 1.206 -1.453", "Zn -0.321 4.857 -0.755", "O 2.909 4.839 -0.752", "Zn 2.305 6.630 -0.398", "O 0.285 6.645 -0.388", "Zn 0.315 1.819 0.402", "O 2.335 1.804 0.392", "Zn 2.941 3.592 0.756", "O -0.289 3.611 0.753", "Zn 0.322 7.249 1.472", "O 2.340 7.243 1.457", "Zn 2.977 0.596 1.771", "O -0.308 0.606 1.785", "Zn 0.358 4.225 2.477", "O 2.321 4.223 2.483", "Zn 2.982 6.032 2.829", "O -0.305 6.030 2.840", "Zn 0.363 1.210 3.530", "O 2.325 1.205 3.524", "Zn 2.987 3.013 3.876", "O -0.300 3.018 3.876", "Zn 0.363 6.637 4.582", "O 2.325 6.634 4.577", "Zn 2.984 8.447 4.916", "O -0.300 8.448 4.918"]}, "run_times": ["r²SCAN+rVV10 relaxation of the unit cell in our DFT code, with starts or steps proposed by the learned potential PET-MAD, and its Berry phases, 2 runs (4 atoms): 22 to 30 s each on 8 vCPUs (AMD EPYC).", "r²SCAN+rVV10 relaxations and elastic bands of a clean wall in our DFT code, with starts or steps proposed by the learned potential PET-MAD (108 atoms): 1,435 s on 8 vCPUs (AMD EPYC).", "r²SCAN+rVV10 single points in our DFT code, with a search for lower electronic states (108 atoms): 99 s on 8 vCPUs (AMD EPYC).", "LDA relaxation of the unit cell in our DFT code, with starts or steps proposed by the learned potential PET-MAD, and its Berry phases, 2 runs (4 atoms): 22 to 34 s each on 8 vCPUs (AMD EPYC).", "LDA single points in our DFT code, with a search for lower electronic states (108 atoms): 86 s on 8 vCPUs (AMD EPYC).", "HSE06 relaxation of the unit cell in our DFT code, with starts or steps proposed by the learned potential PET-MAD, 2 runs (4 atoms): 25 to 38 s each on 8 vCPUs (AMD EPYC).", "HSE06 single points in our DFT code, with a search for lower electronic states (108 atoms): 44 s on one H200.", "r²SCAN relaxation of the unit cell in our DFT code, with starts or steps proposed by the learned potential PET-MAD, and its Berry phases, 2 runs (4 atoms): 21 to 23 s each on 8 vCPUs (AMD EPYC).", "r²SCAN relaxations and elastic bands of a clean wall in our DFT code, with starts or steps proposed by the learned potential PET-MAD (108 atoms): 1,529 s on 8 vCPUs (AMD EPYC).", "r²SCAN single points in our DFT code, with a search for lower electronic states (108 atoms): 93 s on 8 vCPUs (AMD EPYC).", "PBEsol relaxation of the unit cell in our DFT code, with starts or steps proposed by the learned potential PET-MAD, and its Berry phases, 2 runs (4 atoms): 19 to 25 s each on 8 vCPUs (AMD EPYC).", "PBEsol relaxations and elastic bands of a clean wall in our DFT code, with starts or steps proposed by the learned potential PET-MAD (108 atoms): 1,519 s on 8 vCPUs (AMD EPYC).", "PBEsol elastic band in our DFT code, repeated with more images, with starts or steps proposed by the learned potential PET-MAD (108 atoms): 434 s on 16 vCPUs (AMD EPYC).", "PBEsol single points in our DFT code, with a search for lower electronic states (108 atoms): 72 s on 16 vCPUs (Intel Xeon)."]}